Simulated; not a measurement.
{"formula": "MgMoFe4", "space_group": "F-43m", "property": "orbital make-up of the electronic states", "method": {"name": "r²SCAN, with Löwdin's projections of the states", "program": "our DFT code", "known_error": "In our tests on 61 crystals, our DFT code and VASP agreed within 0.05 eV on a centre and 1 point on a share nine times in ten, but another choice of orbitals often changes a share by 10 to 60% of itself, and typically moves a centre by 0.1 eV, or by 0.3 for an early metal's d and 0.7 for a metal's p."}, "notes": ["Our DFT code projects the states on free atoms' orbitals, made orthogonal by Löwdin's method, and our own script averages over energy, so counts and shares are approximate.", "A shell's centre is the mean energy of the middle 80% of its filled states, over all its element's atoms, and its marks are the means around their 10% and 90% points. Its count includes its share of the bonds, so a formally empty shell has one too.", "Energies are from the Fermi level, and states are counted down to −12 eV, or −17 for Mo 4d. A shell may have gaps between its marks, so its centre is a mean and needn't be a level. Weight in a distant band can pull a mark far out, and the centre too.", "Densities of states are of both spins, and are converged to about 5%, except beside narrow peaks and in dips. Those at the Fermi level are averaged over about 0.1 eV, so beside a steep edge they take in its tail.", "The rest of the states lies in shells that aren't named, such as most elements' outer s, or in no orbital, as between the atoms. Most metals' empty p shells aren't projected on, so their neighbours' counts and shares take in part of that weight.", "The remaining notes are on the crystal's structure and ground state.", "r²SCAN puts the magnetic metals Cr, Fe and Co too low in energy beside many of their compounds, so one that has been made can seem unstable, most of all where that element is among its competing phases.", "r²SCAN can give a metal moments that are too large, or that the real one lacks, and can choose the wrong order."], "values": {"filled_shells": {"Mo 4d": {"electrons_per_atom": 5.5, "centre_eV": -2.7, "lower_mark_eV": -4.6, "upper_mark_eV": -0.8}, "Fe 3d": {"electrons_per_atom": 6.8, "centre_eV": -2.61, "lower_mark_eV": -4.5, "upper_mark_eV": -0.9}}, "states_at_the_fermi_level_per_eV_per_atom": 0.56, "mean_states_per_eV_per_atom_in_ranges_from_the_fermi_level": {"−1.5 to 0 eV": 1.03, "−0.3 to 0 eV": 0.51, "0 to 0.3 eV": 0.72, "0 to 1.5 eV": 0.89}, "shares_at_the_fermi_level_percent": {"Fe 3d": 53, "Mo 4d": 27, "the rest": 19}, "states_at_the_fermi_level_per_eV_per_atom_of_its_element": {"Mo 4d": 0.92, "Fe 3d": 0.45}}, "structure": {"cell": {"a": 6.827}, "sites": [["Mg", "4a", 0, 0, 0], ["Mo", "4c", 0.25, 0.25, 0.25], ["Fe", "16e", 0.6256, 0.6256, 0.6256]], "relaxed_in": "r²SCAN", "starting_structure": "a calculated one from the Alexandria database"}, "ground_state": {"method": "r²SCAN", "program": "our DFT code", "energy_above_hull_meV_per_atom": 178, "magnetic_order": "ferrimagnetic"}, "notes_on_the_results": {"notes": ["Within 1.5 eV of the Fermi level the density of states, per eV and atom and averaged over about 0.1 eV, is highest (1.90) at −1.45 eV. It stays above half of that from −1.88 to −1.02 eV, which reaches beyond those 1.5 eV. Within 1.5 eV of the Fermi level it is lowest (0.47) at −0.25 eV."]}, "run_times": {"this_property": ["Our DFT code, r²SCAN single point with density of states (6 atoms, 9×9×9 k-mesh, 17×17×17 k-mesh for the density of states, spin-polarised): 71 s on 4 vCPUs (AMD EPYC)."]}}